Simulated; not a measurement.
{"formula": "V4Ni5", "space_group": "I4/mmm", "property": "altermagnetism and spin splitting", "method": {"name": "r²SCAN", "program": "dft", "known_error": "Its classing of a given order agreed with a second analysis for all 137 antiferromagnets in our tests, so it is as sure as the calculated order and structure."}, "notes": ["In the calculated order, spins are opposed in half of the V–V pairs at 2.57 Å and in all at 2.74 Å. The real crystal's pattern can be another.", "The remaining notes are on the crystal's structure and ground state.", "r²SCAN can give a metal moments that are too large, or that the real one lacks, and can choose the wrong order."], "values": {"is_altermagnet": false, "largest_spin_moment_within_a_sphere_μB": 0.62}, "structure": {"cell": {"a": 7.854, "c": 3.386}, "sites": [["V", "8i", 0.3254, 0, 0], ["Ni", "2a", 0, 0, 0], ["Ni", "8h", 0.3365, 0.3365, 0]], "relaxed_in": "r²SCAN", "starting_structure": "a calculated one from the Alexandria database"}, "ground_state": {"method": "r²SCAN", "program": "dft", "energy_above_hull_meV_per_atom": 85, "magnetic_order": "antiferromagnetic"}, "notes_on_the_results": {"notes": ["It isn't an altermagnet, since an inversion takes one spin's atoms to the other's, which makes the two spins' bands the same at every k-point. None of the orders that were searched is one."]}}